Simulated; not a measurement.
{"formula": "Tl2SrUBr8", "space_group": "P-1", "property": "band gap", "method": {"name": "HSE06, without phonons or spin–orbit coupling", "program": "dft", "known_error": "We have no test on such magnets, and in our tests on four magnetic dioxides of actinides HSE06 missed the measured gap by 0.3 eV on average."}, "notes": ["The least direct gap is taken within one spin.", "Spin–orbit coupling, which is left out, may narrow this gap.", "In our tests on 202 insulators with thallium, it took 0.15 eV off the gap in the median, and up to 1.0.", "HSE06's band edges were sought on its k-mesh, at points where the ground state's bands lie at or near their edges, and where its own levels pointed to a narrower gap. So a place that symmetry doesn't fix is usually taken from those bands, and is only rough.", "Coordinates of k are in the reciprocal axes of the conventional cell.", "The remaining notes are on the crystal's structure and ground state.", "The ground state's moments on uranium are the spins alone, without the orbital moments that spin–orbit coupling brings. The real moments on uranium, and their order, may be quite different, or they may vanish.", "An order of f orbitals can distort a crystal far more here than it really does.", "r²SCAN+U can choose the wrong magnetic order, or give one to a crystal that really has none."], "caution": "The crystal's structure or ground state is in some doubt; see the notes after the results.", "values": {"band_gap_eV": 2.72, "gap_type": "indirect", "valence_top_at": "near k = (0.31, 0.2, −0.33)", "conduction_bottom_at": "zone-boundary point k = (0, 0.5, 0.5)", "least_direct_gap_eV": 2.75, "least_direct_gap_at": "near k = (0.31, 0.2, −0.33)", "band_gap_with_spin_orbit_eV": null, "sizes_of_the_largest_moments_within_atomic_spheres_μB": {"U": 1.94}}, "structure": {"cell": {"a": 7.364, "b": 7.899, "c": 8.983, "alpha": 74.69, "beta": 73.26, "gamma": 74.25}, "sites": [["Tl", "2i", 0.4396, 0.3789, 0.2754], ["Sr", "1a", 0, 0, 0], ["U", "1b", 0, 0, 0.5], ["Br", "2i", 0.1656, 0.6415, 0.5611], ["Br", "2i", 0.2152, 0.6213, 0.0221], ["Br", "2i", 0.2503, 0.0697, 0.6539], ["Br", "2i", 0.2613, 0.0503, 0.1989]], "relaxed_in": "r²SCAN+U (U = 1 eV on uranium)", "starting_structure": "a calculated one from the Alexandria database"}, "ground_state": {"method": "r²SCAN+U", "program": "dft", "energy_above_hull_meV_per_atom": 49, "band_gap_eV": 1.73, "band_gap_with_spin_orbit_eV": 1.53, "magnetic_order": "ferromagnetic", "kind_of_order_is_decided_in_this_method": false}, "notes_on_the_results": {"notes": ["Both edges belong to the majority spin.", "HSE06 with spin–orbit coupling isn't set up here for magnets. The change that the coupling makes in r²SCAN+U would leave a gap of 2.52 eV, but what it does to this partly filled shell there needn't hold in HSE06.", "The remaining notes are on the crystal's structure and ground state.", "The crystal's relaxation moved far from the starting structure.", "The crystal's relaxation began in space group P2/m with 12 atoms in the primitive cell, and didn't keep that symmetry.", "The magnetic order is undecided, since the lowest states are too close to rank with confidence. The spins lie 7.4 Å or more apart and hardly couple, so they would be paramagnetic at all but the lowest temperatures."]}, "run_times": {"this_property": ["HSE06 single point with band energies, 2 runs (12 atoms, 18 k-points, bands at 7 k-points, spin-polarised): 12 to 42 min each on 16 vCPUs (Intel Xeon).", "PBEsol+U single point, 2 runs (12 atoms, 8 k-points, spin-polarised): 14 s to 3.4 min each on 4 vCPUs (Intel Xeon).", "PBEsol+U search for the lowest filling of the orbitals (12 atoms, 8 k-points, spin-polarised, light settings): 3.1 min on 4 vCPUs (Intel Xeon).", "Together these used 15 vCPU-hours."]}}